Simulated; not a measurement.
{"formula": "SrAuSn4", "space_group": "Cmcm", "property": "Bader charges", "method": {"name": "r²SCAN, with Bader's analysis of the density", "program": "our DFT code", "known_error": "In our tests on over 100 crystals, our DFT code's and VASP's mean charges of an element differed by 0.01 e in the median, and by about 0.3 e at most, in perchlorates, where our DFT code's match a calculation with all the electrons."}, "notes": ["Sites are numbered by element in the order of the structure's list, and are given only where an element's atoms differ by 0.05 e or more.", "A Bader charge is not an oxidation state: in a salt it's usually smaller, and in an alloy it also counts how the atoms share the space.", "Our own script averages the atoms' charges, and gives any maximum of the density on a bond between two like atoms of a non-metal or metalloid to those atoms.", "Electrons between the atoms, as in an electride, count as an atom's unless the density has a maximum there.", "The values leave out spin–orbit coupling.", "The remaining notes are on the crystal's structure and ground state.", "r²SCAN puts grey tin, the reference for Sn, about 0.1 eV per atom too far below white tin, the metal (against the real difference in Mehl et al., arXiv:2010.07168). So a metal's formation energy can be about 0.1 eV too high for each Sn atom, as our fit to measured intermetallics also finds, with a wide scatter. That changes its energy above the hull only where elemental Sn is a competing phase."], "caution": "The crystal's structure or ground state is in some doubt; see the notes after the results.", "values": {"mean_charges_e": {"Sr": 1.36, "Au": -1.0, "Sn": -0.09}, "charges_of_unlike_sites_e": {"Sn1": -0.5, "Sn2": -0.14, "Sn3": 0.14}, "mean_basin_volumes_Å3": {"Sr": 20.5, "Au": 26.1, "Sn": 29.9}}, "structure": {"cell": {"a": 4.456, "b": 22.189, "c": 6.723}, "sites": [["Sr", "4c", 0, 0.4005, 0.25], ["Au", "4c", 0, 0.6904, 0.25], ["Sn", "4a", 0, 0, 0], ["Sn", "4c", 0, 0.5653, 0.25], ["Sn", "8f", 0, 0.1974, -0.0082]], "relaxed_in": "r²SCAN", "starting_structure": "a calculated one from the Alexandria database"}, "ground_state": {"method": "r²SCAN", "program": "our DFT code", "energy_above_hull_meV_per_atom": 103, "magnetic_order": "none"}, "notes_on_the_results": {"notes": ["The remaining notes are on the crystal's structure and ground state.", "The crystal's relaxation moved far from the starting structure."]}, "run_times": {"this_property": ["Our DFT code, r²SCAN single point with Bader charges (12 atoms, 288 k-points): 8 s on 16 vCPUs (AMD EPYC)."]}}